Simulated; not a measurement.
{"series": "Permittivity and gap: perovskite ATaO₃, as a (001) film at −1% biaxial strain", "what_changes": "A", "about": "These values are gathered from the members' own records, and the series may have further members that aren't given here. A pair of members is compared in the methods that have both. The methods disagree on it if two put it in opposite orders, each by more than any stated margin, and it's otherwise too close to tell if one is within that margin. Signs are counted likewise. A percentage is null where the mean size is within the margin. Agreement between methods doesn't show that they're right.", "quantities": [{"quantity": "1000 over the static permittivity normal to the film", "methods_and_checks": ["DFT in VASP at 0 K, in small ordered cells, from structures that the learned potential PET-MAD proposed. Each functional has its own relaxations. A ferroelectric cell's permittivity is that of one frozen domain. So a dopant or strain that makes it more polar can lower it here, and yet raise it at room temperature, by bringing the Curie point nearer. No such permittivity has a check against measurements. Of the checks against measurements that bear on such cells, r²SCAN+rVV10 passed 2 and missed 3, as the members' records say. "]}, {"quantity": "1000 over the mean static permittivity", "methods_and_checks": ["DFT in VASP at 0 K, in small ordered cells, from structures that the learned potential PET-MAD proposed. Each functional has its own relaxations. A ferroelectric cell's permittivity is that of one frozen domain. So a dopant or strain that makes it more polar can lower it here, and yet raise it at room temperature, by bringing the Curie point nearer. No such permittivity has a check against measurements. Of the checks against measurements that bear on such cells, r²SCAN+rVV10 passed 2 and missed 3, as the members' records say. "]}, {"quantity": "the permittivity between fields of ±1 MV/cm normal to the film", "methods_and_checks": ["DFT in VASP at 0 K, in small ordered cells, from structures that the learned potential PET-MAD proposed. Each functional has its own relaxations. Of the checks against measurements that bear on such cells, r²SCAN+rVV10 passed none and missed 1, as the members' records say."]}, {"quantity": "the gap, in eV", "methods_and_checks": ["DFT in VASP at 0 K, in small ordered cells, from structures that the learned potential PET-MAD proposed. Each functional has its own relaxations, but for the hybrids and any G₀W₀, which are on the r²SCAN+rVV10 structures. Of the checks against measurements that bear on such cells, HSE06 passed 1 and missed none, as the members' records say."], "agreement": {"margin": 0.02, "all methods": {"on_each_pair's_order": {"agree": 1, "disagree": 0}}, "PBEsol against r²SCAN+rVV10": {"on_each_pair's_order": {"agree": 1, "disagree": 0}, "mean_difference": -0.56, "mean_absolute_difference_as_percent_of_the_mean_size": 18.8}, "LDA against r²SCAN+rVV10": {"on_each_pair's_order": {"agree": 1, "disagree": 0}, "mean_difference": -0.53, "mean_absolute_difference_as_percent_of_the_mean_size": 17.8}, "HSE06 against r²SCAN+rVV10": {"on_each_pair's_order": {"agree": 1, "disagree": 0}, "mean_difference": 0.975, "mean_absolute_difference_as_percent_of_the_mean_size": 32.8}, "dielectric-dependent hybrid against r²SCAN+rVV10": {"on_each_pair's_order": {"agree": 1, "disagree": 0}, "mean_difference": 1.2, "mean_absolute_difference_as_percent_of_the_mean_size": 40.2}}}]}